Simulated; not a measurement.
{"formula": "Sr4RhTaO8", "space_group": "Cmmm", "property": "band gap under pressure", "method": {"name": "r²SCAN, from cells of slightly less and more volume with the shape and atoms relaxed, at 0 K", "program": "dft", "known_error": "In our tests of r²SCAN on nine mostly stiff crystals without moments, the gap's dE/d ln V was on average 1.0 eV from the measured one and its dE/dP 7 meV per GPa, though a soft crystal's error per GPa can be many times that."}, "notes": ["The slopes leave out spin–orbit coupling, which can change them.", "The remaining notes are on the crystal's structure and ground state.", "In our tests on compounds of Rh, Ir, Pd, Pt or Au with oxygen or a halogen, the gap in r²SCAN was typically 30 to 50% narrower than HSE06's, which may itself be too wide."], "values": {"gap_slope_with_pressure_meV_per_GPa": 27.4, "gap_slope_with_log_volume_eV": -3.89, "least_direct_gap_slope_with_log_volume_eV": -5.31, "hydrostatic_bulk_modulus_GPa": 142}, "structure": {"cell": {"a": 5.574, "b": 12.697, "c": 5.568}, "sites": [["Sr", "4i", 0, 0.3524, 0], ["Sr", "4j", 0, 0.1453, 0.5], ["Rh", "2a", 0, 0, 0], ["Ta", "2c", 0.5, 0, 0.5], ["O", "4i", 0, 0.1642, 0], ["O", "4j", 0, 0.34, 0.5], ["O", "8o", 0.2529, 0, 0.2539]], "relaxed_in": "r²SCAN", "starting_structure": "a guess, made by putting other elements into another crystal's structure, and relaxing or resizing it with learned potentials"}, "ground_state": {"method": "r²SCAN", "program": "dft", "energy_above_hull_meV_per_atom": 0, "band_gap_eV": 1.93, "band_gap_with_spin_orbit_eV": 1.92, "magnetic_order": "none"}, "notes_on_the_results": {"notes": ["With 2% less and more volume (steps of 0.02 in ln V), and the shape and atoms relaxed, the pressure changes by +2.98 and −2.69 GPa, which is a bulk modulus of 142 GPa. Each 1% of volume changes a by 0.31%, b by 0.37% and c by 0.31%.", "The r²SCAN gap changes by +79 meV when squeezed and by −77 meV when stretched, so dE/d ln V is −3.89 eV and dE/dP is 27.4 meV per GPa.", "The least direct gap changes by +107 meV when squeezed and by −106 meV when stretched, so its dE/d ln V is −5.31 eV and its dE/dP is 37.4 meV per GPa."]}, "run_times": {"this_property": ["r²SCAN relaxation in a fixed cell, 6 runs (14 atoms, 200 k-points): from 6 s (2 steps) to 16 s (4 steps) on 16 vCPUs (AMD EPYC), summing to 72 s.", "r²SCAN single point with band energies, 3 runs (14 atoms, 48 k-points): from 16 s to 20 s (both of those: bands at 47 k-points) on 4 vCPUs (AMD EPYC), summing to 54 s.", "Together these used 23 vCPU-minutes."]}}